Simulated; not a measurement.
{"formula": "Rb2SnCl6", "space_group": "Fm-3m", "property": "surface energy and band edges", "of": {"face": "(3 3 1)", "termination": "2 Cl (out of RbCl3), with RbCl (out of RbCl3) at 1.11 Å and Sn at 1.68 Å beneath it as cut"}, "method": {"name": "r²SCAN+rVV10 on a slab, with HSE06 for the band edges that are marked so", "program": "dft", "known_error": "In our tests on ten faces, ionisation energies were on average 0.4 eV off in HSE06 and 0.8 in r²SCAN, and up to 1.1 and 1.7 too low (MgO), and seven faces' affinities 0.3 and 0.4 eV off on average, and up to 0.9 and 1.2; the surface energy is untested."}, "notes": ["The band edges are the crystal's own, and leave out the face's states in the gap.", "The cut isn't flat, but goes round some atoms.", "The cut breaks 16.5 Rb–Cl (3.54 Å) bonds per nm², for the two new faces together.", "The slab is bare and stoichiometric. A learned potential (PET-OMat) chose its cut and starting positions, from which r²SCAN+rVV10 relaxed it, with its middle held. A reconstruction may have been missed.", "The values leave out spin–orbit coupling.", "The remaining notes are on the crystal's structure and ground state.", "The gap of a halide in r²SCAN+rVV10 is typically 25 to 35% too narrow, by our tests."], "structure": {"cell": {"a": 10.018}, "sites": [["Rb", "8c", 0.25, 0.25, 0.25], ["Sn", "4a", 0, 0, 0], ["Cl", "24e", 0.2438, 0, 0]], "relaxed_in": "r²SCAN+rVV10", "starting_structure": "a measured one from the Crystallography Open Database", "slab": {"atoms": 72, "thickness_A": 18.4, "surface_cell": {"a": 7.08, "b": 15.84, "gamma": 77.1}}}, "values": {"surface_energy_J_per_m2": 0.2, "ionisation_energy_eV": 7.58, "electron_affinity_eV": 4.65, "ionisation_energy_hse06_eV": 8.19, "electron_affinity_hse06_eV": 4.39, "gap_at_face_eV": 2.75, "filled_surface_states_above_valence_top_eV": 0.19, "tensile_surface_stress_averaged_over_directions_N_per_m": 0.0, "outer_atoms_move_out_from_slab_middle_A": {"Cl": -0.04}}, "ground_state": {"method": "r²SCAN+rVV10", "program": "dft", "energy_above_hull_meV_per_atom": 0, "magnetic_order": "none"}, "run_times": {"this_property": ["The learned potential PET-OMat, first guess at the structure, which DFT may not use (9 atoms): 7 s on 4 vCPUs (AMD EPYC).", "The learned potential PET-OMat, screening and relaxations of candidate slabs, 3 runs (at most 128 atoms): from 48 s (1 face) to 5.2 min (7 faces) on 16 vCPUs (AMD EPYC), summing to 7.2 min.", "r²SCAN+rVV10 relaxation in a fixed cell, 6 runs (cell with vacuum): from 13 s (27 atoms, 9 k-points, 5 steps) to 65 s (72 atoms, 9 k-points, 4 steps) on 16 vCPUs (AMD EPYC), summing to 3.0 min.", "r²SCAN+rVV10 single point, 8 runs: from 7 s (9 atoms, 42 k-points) to 29 s (27 atoms, 4 k-points, cell with vacuum) on 4 vCPUs (AMD EPYC), summing to 2.5 min.", "r²SCAN+rVV10 single point, 4 runs (cell with vacuum): from 13 s (45 atoms, 2 k-points) to 42 s (72 atoms, 9 k-points) on 16 vCPUs (AMD EPYC), summing to 94 s.", "r²SCAN+rVV10 single point with band energies, 3 runs (cell with vacuum): from 17 s (36 atoms, 9 k-points, bands at 7 k-points) to 71 s (72 atoms, 9 k-points, bands at 15 k-points) on 16 vCPUs (AMD EPYC), summing to 2.2 min.", "r²SCAN+rVV10 single point with band energies, 2 runs (9 atoms, bands at 1 k-point): 5 s (3×3×3 k-mesh) and 6 s (4×4×4 k-mesh) on 4 vCPUs (AMD EPYC).", "HSE06 single point (9 atoms, 4×4×4 k-mesh): 11 s on 16 vCPUs (AMD EPYC).", "HSE06 single point, 3 runs (cell with vacuum): from 19 s (27 atoms, 4 k-points) to 73 s (45 atoms, 2 k-points) on 16 vCPUs (AMD EPYC), summing to 2.1 min.", "Together these used 4.5 vCPU-hours.", "These runs were for 3 cuts of its faces together."]}}